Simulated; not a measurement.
{"material": "Li(110) on Zr-ended SrZrO₃(101) (orthorhombic perovskite structure)", "family": "metal films on oxides and halides", "design": {"metal": "Li(110)", "substrate": "SrZrO3(101):Zr"}, "interface": "Li(110) on Zr-ended SrZrO₃(101) (orthorhombic perovskite structure)", "metal_structure": "bcc", "model": "A clean film on a clean face, at 0 K. It is strained to a common cell with at least six of its atoms to a layer, and never to a smaller one or a multiple of that, even where the two lattices match, so it usually meets the face at many different sites. The work of adhesion is the work to part them, or twice the metal's surface energy if that is less. The contact angle follows from it by the Young–Dupré equation.", "method": "r²SCAN+rVV10 with PAW at 450 eV, in the DFT code. The learned potential PET-MAD searched for the face's reconstruction and the film's placing, and DFT relaxed the lowest that it found, with the ceramic's lower half held and the film's outer layers rigid. There is no dipole correction. Each material's crystal and surface energy, and an insulator's band edges, were calculated once beforehand, and aren't among this design's timed runs.", "check_against_measurements": {"summary": "The work of adhesion was compared with published wetting, mostly read at second hand (Harding 1970, Ogino 1973, Li 1992, Gladkikh 2015, and others). Nearly all is of liquid drops, whose works were divided by 0.78, the median ratio of the liquids' measured tensions to the calculated surface energies. On 46 pairs, changes were 0.73 J/m² off, against 0.84 for predicting none, but changes of substrate alone were no better than predicting none, and Fe, Co and Ni on silica came out about 1 J/m² too low. So the least change is supported only for a change of metal. A single contact angle, fitted to all pairs, does better, at 0.60. Pairs that reacted in the laboratory were left out, though some are allowed here, such as Ti on MgO. The angle was not scored, and the height and the barrier are unchecked. Three pairs that were found later, on Y₂O₃ and BaTiO₃, were missed by 0.4 to 0.6 J/m², and leave those figures nearly as they are. Only 16 of the listed crystals were compared, so the rest are unchecked, as are films of Sb, Bi and compounds.", "properties": {"work of adhesion": {"bar": "missed, with an error in a change of 0.73 J/m² where at most 0.45 was allowed, and 73% of signs right where 80% were needed", "least_change_taken_as_resolved": "0.8 J/m²"}}, "failed": {"a work of adhesion's change between two substrates": "an error in a change of 0.68 J/m², against a bar of 0.45 and 0.60 for predicting no change"}}, "warnings": ["This face's ending names its highest atoms, or an ionic crystal's highest cation, which needn't make up its whole outer plane.", "A barrier below about 1 eV may be no barrier at all, since r²SCAN's Fermi level stops near its own conduction edge, which lies up to 0.8 eV below HSE06's."], "caution": "Some of these results are doubtful; see the notes after them.", "work_of_adhesion_J_per_m2": 1.1, "work_to_part_J_per_m2": 1.13, "work_to_part_before_sides_relax_J_per_m2": 1.67, "work_to_part_by_PET_MAD_J_per_m2": 0.93, "given_back_as_sides_relax_J_per_m2": {"film": 0.25, "ceramic": 0.29}, "contact_angle_degrees": 0, "metal_surface_energy_J_per_m2": 0.55, "ceramic_surface_energy_mean_of_both_faces_J_per_m2": 1.44, "first_layer_above_highest_ceramic_atom_angstrom": 1.63, "first_layer_to_nearest_ceramic_atom": {"Li–Sr": {"least_angstrom": 3.13, "mean_angstrom": 4.51, "film_atoms": 16, "film_atoms_near_the_least": 2, "near_means_within_angstrom": 0.35}, "Li–O": {"least_angstrom": 1.88, "mean_angstrom": 2.38, "film_atoms": 16, "film_atoms_near_the_least": 11, "near_means_within_angstrom": 0.35}, "Li–Zr": {"least_angstrom": 2.81, "mean_angstrom": 3.1, "film_atoms": 16, "film_atoms_near_the_least": 11, "near_means_within_angstrom": 0.35}}, "in_the_top_angstrom_of_a_cell_of_the_bare_face": "8 O and 4 Zr", "area_angstrom2": 134.3, "film_principal_strains": [0.044, -0.0577], "angle_as_laid_between_film_shortest_in_plane_bond_and_face_shortest_repeat_degrees": 30.9, "k_mesh": [2, 2, 1], "electron_barrier_with_HSE06_edges_eV": 0.68, "ceramic_HSE06_gap_on_its_mesh_eV": 5.34, "barrier_range_over_the_middle_atoms_eV": 0.47, "barrier_definition": "The bulk's HSE06 conduction edge, lined up on the electrostatic potential at the slab's middle atoms, less the slab's r²SCAN+rVV10 Fermi level. The range is the span of those atoms' line-ups. That span is between single sites of a thin, relaxed slab, and isn't the mean's error. In 173 test designs the innermost atoms alone moved the mean by at most about 0.25 eV.", "bulk_HSE06_and_r2SCAN_edges_seconds_on_16_CPUs": 61, "crystals": ["SrZrO₃ is indexed in Pnma, with a = 5.824 Å, b = 8.187 Å, c = 5.776 Å, as DFT relaxed it. It started from the Crystallography Open Database's entry 1528398, which PET-MAD relaxed first."], "structure_relaxed_by_PET_MAD": {"cell_angstrom": [[-8.203, 8.187, 0.0], [-8.203, -8.187, 0.0], [0.0, 0.0, 26.73]], "elements": ["Sr", "Sr", "Sr", "Sr", "O", "O", "O", "O", "O", "O", "O", "O", "Sr", "Sr", "Sr", "Sr", "O", "O", "O", "O", "O", "O", "O", "O", "Zr", "Zr", "Zr", "Zr", "Zr", "Zr", "Zr", "Zr", "O", "O", "O", "O", "O", "O", "O", "O", "Sr", "Sr", "Sr", "Sr", "O", "O", "O", "O", "O", "O", "O", "O", "Sr", "Sr", "Sr", "Sr", "O", "O", "O", "O", "O", "O", "O", "O", "Zr", "Zr", "Zr", "Zr", "Zr", "Zr", "Zr", "Zr", "O", "O", "O", "O", "O", "O", "O", "O", "Li", "Li", "Li", "Li", "Li", "Li", "Li", "Li", "Li", "Li", "Li", "Li", "Li", "Li", "Li", "Li", "Li", "Li", "Li", "Li", "Li", "Li", "Li", "Li", "Li", "Li", "Li", "Li", "Li", "Li", "Li", "Li", "Li", "Li", "Li", "Li", "Li", "Li", "Li", "Li", "Li", "Li", "Li", "Li", "Li", "Li", "Li", "Li", "Li", "Li", "Li", "Li", "Li", "Li", "Li", "Li", "Li", "Li", "Li", "Li", "Li", "Li", "Li", "Li"], "positions_angstrom": [[-10.205, -2.046, 5.512], [-10.205, 6.142, 5.512], [-6.499, 6.141, 5.531], [-6.499, -2.046, 5.531], [-3.818, 3.743, 5.502], [-12.02, 3.743, 5.502], [-3.817, 0.35, 5.502], [-12.02, 0.35, 5.502], [-8.404, -3.688, 5.5], [-8.404, 4.5, 5.5], [-8.404, -0.404, 5.501], [-8.404, 7.784, 5.501], [-5.771, 2.047, 5.718], [-13.973, 2.047, 5.718], [-10.179, -6.14, 5.717], [-10.179, 2.047, 5.717], [-7.9, 2.047, 7.051], [-7.9, -6.14, 7.051], [-6.089, 4.44, 7.231], [-6.089, -3.747, 7.231], [-14.292, -0.345, 7.231], [-6.089, -0.345, 7.231], [-11.822, -2.046, 7.321], [-3.619, -2.046, 7.321], [-8.147, 0.014, 7.489], [-16.35, 0.014, 7.489], [-8.147, 4.08, 7.488], [-8.147, -4.107, 7.488], [-4.026, -0.005, 7.489], [-12.229, -0.005, 7.489], [-12.229, -4.088, 7.489], [-12.229, 4.1, 7.489], [-4.418, 2.047, 7.766], [-12.62, 2.047, 7.766], [-10.184, -4.418, 7.832], [-10.184, 3.769, 7.832], [-1.981, 0.325, 7.832], [-10.184, 0.325, 7.832], [-8.363, -2.047, 7.92], [-8.363, 6.141, 7.92], [-6.182, 6.076, 9.419], [-6.192, -2.028, 9.413], [-10.245, -2.056, 9.53], [-2.024, -1.998, 9.554], [-7.783, 3.744, 9.579], [-7.811, -4.452, 9.59], [-7.781, 0.351, 9.583], [-16.016, 0.378, 9.606], [-12.543, -3.885, 9.649], [-4.38, -3.824, 9.646], [-12.632, -0.252, 9.645], [-4.278, -0.261, 9.68], [-10.062, -6.129, 9.72], [-10.003, 2.056, 9.751], [-6.001, 2.063, 9.88], [-14.155, 2.072, 9.783], [-3.742, 2.042, 11.885], [-12.091, 2.06, 11.676], [-10.174, -3.976, 11.164], [-10.179, 4.254, 11.11], [-10.187, -0.118, 11.119], [-1.952, -0.03, 11.408], [-7.998, 6.157, 11.111], [-7.934, -2.042, 11.156], [-4.061, -0.066, 11.67], [-12.182, -0.056, 11.597], [-8.158, -0.03, 11.595], [-16.276, -0.06, 11.56], [-8.136, 4.123, 11.595], [-8.159, -4.043, 11.553], [-12.213, -4.023, 11.653], [-12.149, 4.121, 11.606], [-8.352, -6.122, 11.916], [-8.356, 2.059, 11.847], [-6.075, 3.935, 11.931], [-6.098, -4.292, 11.958], [-6.077, 0.219, 11.946], [-14.294, 0.34, 12.081], [-12.312, -2.03, 12.085], [-4.204, -2.066, 12.211], [-12.106, 1.971, 13.744], [-10.178, 0.066, 14.441], [-8.212, -1.74, 14.462], [-14.119, 5.499, 13.069], [-14.272, -0.354, 13.863], [-11.98, -2.036, 13.961], [-10.007, -3.932, 14.402], [-14.822, 2.185, 12.9], [-16.704, -2.182, 14.364], [-14.376, -3.97, 13.854], [-12.255, -5.976, 13.884], [-18.239, 1.619, 12.753], [-10.168, 3.847, 14.454], [-16.522, -6.144, 13.771], [-14.36, -7.946, 13.877], [-19.839, -1.939, 13.961], [-12.758, 3.902, 15.904], [-10.528, 2.019, 16.511], [-8.054, 0.385, 16.322], [-5.679, -1.454, 16.286], [-14.634, 1.594, 16.324], [-12.392, -0.141, 16.2], [-10.093, -1.944, 16.567], [-7.564, -3.832, 16.092], [-16.922, 0.116, 15.711], [-14.602, -1.97, 16.347], [-12.342, -3.827, 16.183], [-9.949, -5.576, 16.503], [-18.728, -2.467, 16.559], [-16.252, -4.412, 16.265], [-13.962, -6.112, 16.313], [-11.667, -7.88, 15.916], [-12.794, 1.582, 18.773], [-10.23, 0.046, 18.773], [-7.667, -1.489, 18.773], [-13.306, 5.164, 18.773], [-14.844, -0.465, 18.773], [-12.281, -2.001, 18.773], [-9.718, -3.536, 18.773], [-15.357, 3.117, 18.773], [-16.895, -2.512, 18.773], [-14.332, -4.047, 18.773], [-11.768, -5.582, 18.773], [-17.408, 1.07, 18.773], [-10.743, 3.628, 18.773], [-16.382, -6.094, 18.773], [-13.819, -7.629, 18.773], [-19.458, -0.977, 18.773], [-13.05, 3.372, 21.23], [-10.486, 1.837, 21.23], [-7.923, 0.302, 21.23], [-5.36, -1.233, 21.23], [-15.101, 1.326, 21.23], [-12.537, -0.21, 21.23], [-9.974, -1.745, 21.23], [-7.41, -3.28, 21.23], [-17.151, -0.721, 21.23], [-14.588, -2.256, 21.23], [-12.024, -3.792, 21.23], [-9.461, -5.327, 21.23], [-19.202, -2.768, 21.23], [-16.639, -4.303, 21.23], [-14.075, -5.838, 21.23], [-11.512, -7.374, 21.23]]}, "structure_relaxed_by_DFT": {"cell_angstrom": [[-8.203, 8.187, 0.0], [-8.203, -8.187, 0.0], [0.0, 0.0, 26.73]], "elements": ["Sr", "Sr", "Sr", "Sr", "O", "O", "O", "O", "O", "O", "O", "O", "Sr", "Sr", "Sr", "Sr", "O", "O", "O", "O", "O", "O", "O", "O", "Zr", "Zr", "Zr", "Zr", "Zr", "Zr", "Zr", "Zr", "O", "O", "O", "O", "O", "O", "O", "O", "Sr", "Sr", "Sr", "Sr", "O", "O", "O", "O", "O", "O", "O", "O", "Sr", "Sr", "Sr", "Sr", "O", "O", "O", "O", "O", "O", "O", "O", "Zr", "Zr", "Zr", "Zr", "Zr", "Zr", "Zr", "Zr", "O", "O", "O", "O", "O", "O", "O", "O", "Li", "Li", "Li", "Li", "Li", "Li", "Li", "Li", "Li", "Li", "Li", "Li", "Li", "Li", "Li", "Li", "Li", "Li", "Li", "Li", "Li", "Li", "Li", "Li", "Li", "Li", "Li", "Li", "Li", "Li", "Li", "Li", "Li", "Li", "Li", "Li", "Li", "Li", "Li", "Li", "Li", "Li", "Li", "Li", "Li", "Li", "Li", "Li", "Li", "Li", "Li", "Li", "Li", "Li", "Li", "Li", "Li", "Li", "Li", "Li", "Li", "Li", "Li", "Li"], "positions_angstrom": [[-10.205, -2.046, 5.512], [-10.205, 6.142, 5.512], [-6.499, 6.141, 5.531], [-6.499, -2.046, 5.531], [-3.818, 3.743, 5.502], [-12.02, 3.743, 5.502], [-3.817, 0.35, 5.502], [-12.02, 0.35, 5.502], [-8.404, -3.688, 5.5], [-8.404, 4.5, 5.5], [-8.404, -0.404, 5.501], [-8.404, 7.784, 5.501], [-5.771, 2.047, 5.718], [-13.973, 2.047, 5.718], [-10.179, -6.14, 5.717], [-10.179, 2.047, 5.717], [-7.9, 2.047, 7.051], [-7.9, -6.14, 7.051], [-6.089, 4.44, 7.231], [-6.089, -3.747, 7.231], [-14.292, -0.345, 7.231], [-6.089, -0.345, 7.231], [-11.822, -2.046, 7.321], [-3.619, -2.046, 7.321], [-8.147, 0.014, 7.489], [-16.35, 0.014, 7.489], [-8.147, 4.08, 7.488], [-8.147, -4.107, 7.488], [-4.026, -0.005, 7.489], [-12.229, -0.005, 7.489], [-12.229, -4.088, 7.489], [-12.229, 4.1, 7.489], [-4.418, 2.047, 7.766], [-12.62, 2.047, 7.766], [-10.184, -4.418, 7.832], [-10.184, 3.769, 7.832], [-1.981, 0.325, 7.832], [-10.184, 0.325, 7.832], [-8.363, -2.047, 7.92], [-8.363, 6.141, 7.92], [-6.195, 6.086, 9.401], [-6.199, -2.02, 9.398], [-10.257, -2.053, 9.532], [-2.035, -1.996, 9.526], [-7.758, 3.734, 9.559], [-7.798, -4.475, 9.569], [-7.776, 0.381, 9.557], [-15.994, 0.369, 9.585], [-12.56, -3.866, 9.624], [-4.395, -3.804, 9.621], [-12.641, -0.26, 9.619], [-4.304, -0.284, 9.655], [-10.053, -6.135, 9.722], [-10.013, 2.052, 9.749], [-5.978, 2.045, 9.889], [-14.162, 2.067, 9.79], [-3.776, 2.033, 11.807], [-12.074, 2.066, 11.607], [-10.184, -3.998, 11.15], [-10.182, 4.249, 11.1], [-10.2, -0.096, 11.134], [-1.971, -0.056, 11.296], [-8.029, 6.156, 11.089], [-8.056, -2.041, 11.02], [-4.036, -0.094, 11.663], [-12.199, -0.043, 11.578], [-8.159, -0.046, 11.547], [-16.314, -0.058, 11.548], [-8.135, 4.128, 11.55], [-8.159, -4.008, 11.535], [-12.205, -4.02, 11.626], [-12.151, 4.142, 11.58], [-8.39, -6.126, 11.878], [-8.347, 2.057, 11.796], [-6.07, 3.966, 11.894], [-6.106, -4.306, 11.936], [-6.081, 0.163, 11.864], [-14.304, 0.338, 12.008], [-12.25, -2.027, 12.031], [-4.158, -2.084, 12.214], [-12.152, 2.01, 13.669], [-10.157, 0.102, 14.384], [-8.168, -1.724, 14.514], [-14.024, 5.108, 13.433], [-14.279, -0.324, 13.797], [-12.018, -2.016, 13.892], [-9.974, -3.852, 14.378], [-14.9, 2.191, 12.918], [-16.69, -2.213, 14.321], [-14.358, -3.92, 13.8], [-12.408, -6.032, 13.746], [-18.221, 1.733, 12.833], [-10.185, 3.793, 14.471], [-16.369, -6.134, 13.696], [-14.338, -8.114, 13.781], [-19.832, -1.921, 13.958], [-12.76, 3.786, 15.981], [-10.513, 1.918, 16.533], [-7.98, 0.433, 16.278], [-5.519, -1.395, 16.312], [-14.791, 1.586, 16.23], [-12.45, -0.108, 16.093], [-10.124, -1.848, 16.589], [-7.482, -3.686, 16.192], [-16.985, -0.126, 15.898], [-14.584, -2.048, 16.334], [-12.249, -3.846, 16.114], [-9.742, -5.541, 16.44], [-18.816, -2.54, 16.562], [-16.285, -4.429, 16.253], [-13.928, -6.066, 16.281], [-11.62, -7.769, 15.883], [-12.785, 1.582, 18.696], [-10.221, 0.047, 18.696], [-7.658, -1.488, 18.696], [-13.297, 5.164, 18.696], [-14.835, -0.465, 18.696], [-12.272, -2.0, 18.696], [-9.709, -3.535, 18.696], [-15.348, 3.117, 18.696], [-16.886, -2.512, 18.696], [-14.323, -4.047, 18.696], [-11.759, -5.582, 18.696], [-17.399, 1.07, 18.696], [-10.734, 3.629, 18.696], [-16.373, -6.094, 18.696], [-13.81, -7.629, 18.696], [-19.449, -0.976, 18.696], [-13.041, 3.373, 21.152], [-10.478, 1.838, 21.152], [-7.914, 0.303, 21.152], [-5.351, -1.232, 21.152], [-15.092, 1.326, 21.152], [-12.528, -0.209, 21.152], [-9.965, -1.744, 21.152], [-7.402, -3.279, 21.152], [-17.142, -0.721, 21.152], [-14.579, -2.256, 21.152], [-12.016, -3.791, 21.152], [-9.452, -5.326, 21.152], [-19.193, -2.768, 21.152], [-16.63, -4.303, 21.152], [-14.066, -5.838, 21.152], [-11.503, -7.373, 21.152]]}, "work_of_adhesion_is_capped": "The calculated work to part is larger than the metal's own work of cohesion, so the work of adhesion is the latter. The work to part is the interface's, and a margin of under about 0.1 J/m² doesn't settle which would break first.", "notes_on_the_results": {"warnings": ["The first layer's atoms have moved sideways against one another by 0.6 Å in rms, so that layer has turned or rearranged under the rest of the film, and the results are for that structure. In PET-MAD this placing takes 0.93 J/m² to part, against a median of 0.95 for all 16.", "The ceramic's top, from which the height is taken, is at its highest O, and 0.21 Å above the bare face's. Of the atoms in its outer 1 Å, 6 of 16 O have risen by 0.10 to 0.41 Å, 1 of 8 Zr has risen by 0.11 Å and 5 of 16 O have sunk by 0.13 to 0.24 Å. The rest have kept their heights within 0.1 Å."]}, "run_times": ["search of a film's placings with PET-MAD (144 atoms): 248 s on 16 vCPUs (AMD EPYC).", "r²SCAN+rVV10 relaxation of a slab, 5 runs (64 to 144 atoms): 25 to 235 s each on 16 vCPUs (AMD EPYC).", "r²SCAN+rVV10 levels of a slab (144 atoms): 68 s on 16 vCPUs (AMD EPYC)."]}